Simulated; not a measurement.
{"formula": "C15H17AuBrN5", "space_group": "P-1", "property": "spin–orbit splittings at the band edges", "method": {"name": "r²SCAN with spin–orbit coupling", "program": "dft", "known_error": "In our tests on 11 semiconductors with no atom heavier than tellurium, r²SCAN's split-off energies were typically 5% under the measured ones (in Carrier and Wei, arXiv:cond-mat/0403409), while its gaps are usually too narrow, and its spin splittings have had only one test against measurement (Sakano et al., arXiv:1205.3005)."}, "notes": ["The bands, and so the gap, were made self-consistent with spin–orbit coupling, with no atom moved.", "The crystal has an inversion, which with time reversal keeps every level twofold, so no band's spins are split.", "Coordinates of k are in the reciprocal axes of the conventional cell.", "The remaining notes are on the crystal's structure and ground state.", "In a crystal of molecules, the gap in r²SCAN+rVV10 was typically 35 to 45% narrower than by G₀W₀ in our tests."], "structure": {"cell": {"a": 8.06, "b": 10.839, "c": 11.255, "alpha": 114.53, "beta": 102.64, "gamma": 101.26}, "sites": [["Au", "2i", 0.2544, 0.4882, 0.0346], ["C", "2i", 0.1662, 0.1735, 0.6274], ["C", "2i", 0.1879, 0.4301, 0.7014], ["C", "2i", 0.1736, 0.0929, 0.6926], ["C", "2i", 0.1792, 0.8091, 0.1239], ["C", "2i", 0.2188, 0.3179, 0.8534], ["C", "2i", 0.2076, 0.7911, 0.9024], ["C", "2i", 0.2379, 0.1417, 0.9379], ["C", "2i", 0.2862, 0.6562, 0.2162], ["C", "2i", 0.2915, 0.8099, 0.0336], ["C", "2i", 0.2965, 0.8727, 0.3737], ["C", "2i", 0.312, 0.7982, 0.8212], ["C", "2i", 0.3562, 0.8049, 0.4437], ["C", "2i", 0.3922, 0.5633, 0.3772], ["C", "2i", 0.4353, 0.1644, -0.0032], ["C", "2i", 0.4944, 0.8199, 0.8712], ["N", "2i", 0.1942, 0.3106, 0.7279], ["N", "2i", 0.2034, 0.1825, 0.8299], ["N", "2i", 0.2539, 0.7799, 0.2351], ["N", "2i", 0.3484, 0.6726, 0.3454], ["N", "2i", 0.4665, 0.8326, 0.0837], ["H", "2i", 0.064, 0.4544, 0.7086], ["H", "2i", 0.0476, 0.728, 0.0587], ["H", "2i", 0.0642, 0.7722, 0.8641], ["H", "2i", 0.1462, 0.1489, 0.5209], ["H", "2i", 0.1594, 0.9137, 0.172], ["H", "2i", 0.1575, 0.9809, 0.6545], ["H", "2i", 0.1933, 0.4009, 0.5976], ["H", "2i", 0.1572, 0.0293, 0.8929], ["H", "2i", 0.1917, 0.2049, 0.0204], ["H", "2i", 0.3017, 0.5242, 0.7784], ["H", "2i", 0.2492, 0.7843, 0.7187], ["H", "2i", 0.2819, 0.9775, 0.4083], ["H", "2i", 0.2831, 0.5103, 0.3999], ["H", "2i", 0.409, 0.4828, 0.2867], ["H", "2i", 0.4089, 0.8399, 0.5531], ["H", "2i", 0.419, 0.1769, 0.1898], ["H", "2i", 0.484, 0.3865, 0.534], ["Br", "2i", 0.1777, 0.1888, 0.3168]], "relaxed_in": "r²SCAN+rVV10", "starting_structure": "a measured one from the Crystallography Open Database"}, "values": {"r²SCAN_gap_without_the_coupling_eV": 3.11, "r²SCAN_gap_with_the_coupling_eV": 3.02, "valence_top_at": "zone-boundary point k = (0, 0, 0.5)", "conduction_bottom_at": "Γ", "valence_spin_splitting_meV": 0, "valence_spin_splitting_coefficient_α_eV_Å": 0, "conduction_spin_splitting_meV": 0, "conduction_spin_splitting_coefficient_α_eV_Å": 0}, "ground_state": {"method": "r²SCAN+rVV10", "program": "dft", "energy_above_hull_meV_per_atom": 218, "magnetic_order": "none"}, "notes_on_the_results": {"notes": ["Without the coupling, neither edge is a threefold level that lies clear of the other bands, so no split-off energy is given."]}, "run_times": {"this_property": ["r²SCAN single point, 2 runs (78 atoms): 13 s (12 k-points) and 73 s (60 k-points) on 16 vCPUs (Intel Xeon).", "r²SCAN single point with band energies, 2 runs (78 atoms, 12 k-points): 21 s (bands at 14 k-points) and 47 s (bands at 69 k-points) on 16 vCPUs (Intel Xeon).", "r²SCAN+SOC single point with band energies (78 atoms, 12 k-points, with a search for the band edges over many further k-points): 24 s on 16 vCPUs (AMD EPYC).", "Together these used 47 vCPU-minutes."]}}